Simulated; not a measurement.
{"formula": "YRhAu2", "space_group": "P4/mmm", "property": "electric field gradients and quadrupole couplings", "method": {"name": "r²SCAN", "program": "dft", "known_error": "These runs use's own PAW data, which differ from the ground state's."}, "notes": ["The gradients are for atoms at rest. Vzz is the tensor's principal value of largest size. A coupling is the size of eQVzz/h, for the isotope's tabulated quadrupole moment Q (Stone, IAEA, INDC(NDS)-0833, 2021).", "Spin–orbit coupling is left out, which can move the gradients at and beside Au. In our tests it moved some heavy elements' by next to nothing, and Bi's in Bi₂Se₃ by over half."], "caution": "Some of these results are doubtful; see the notes after them.", "structure": {"cell": {"a": 4.081, "c": 4.349}, "sites": [["Y", "1a", 0, 0, 0], ["Rh", "1c", 0.5, 0.5, 0], ["Au", "2e", 0, 0.5, 0.5]], "relaxed_in": "r²SCAN", "starting_structure": "a calculated one from the Alexandria database"}, "values": {"sites": {"Y": {"Vzz_1e21_V_per_m2": 1.03, "asymmetry": 0.0}, "Rh": {"Vzz_1e21_V_per_m2": -5.89, "asymmetry": 0.0}, "Au": {"Vzz_1e21_V_per_m2": 12.7, "asymmetry": 0.96, "Vzz_axis": "at right angles to c", "isotope": "197Au", "quadrupole_coupling_size_MHz": 167, "highest_NQR_line_MHz": 95.8}}}, "ground_state": {"method": "r²SCAN", "program": "dft", "energy_above_hull_meV_per_atom": 0, "magnetic_order": "none"}, "notes_on_the_results": {"notes": ["By Löwdin's projections in the DFT code, Au's d orbitals hold 9.62 electrons, and dxy + dx²−y² − (dxz + dyz)/2 − dz² is +0.01, with z along the axis of Vzz. These counts move charge from anions to cations, so they compare only between sites with like neighbours, and to about 0.03 electron. A positive imbalance makes Vzz more positive, but uneven p orbitals, which aren't counted, often outweigh it.", "The gradient at Au is less sure than the known error says. Those of linear gold(I) were 11 to 38% too small, and those of square-planar gold(III) up to 1.9 mm/s off, most of all where the measured one is near zero.", "At Y and Rh, a coarser mesh of k-points may change the gradient by up to a quarter, or by 0.04 × 10²¹ V/m² where it is small.", "Where the asymmetry is near 1, Vzz's sign and axis say little."]}, "run_times": {"this_property": ["r²SCAN single point with electric field gradients (4 atoms, 13,600 k-points): 93 s on 4 vCPUs (Intel Xeon).", "r²SCAN single point with electric field gradients on a coarser k-mesh as a check (4 atoms, 5,096 k-points): 44 s on 4 vCPUs (Intel Xeon).", "r²SCAN single point (4 atoms, 2,816 k-points): 12 s on 4 vCPUs (AMD EPYC).", "Together these used 9.9 vCPU-minutes."]}}